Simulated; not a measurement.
{"formula": "RbTl2WF6", "space_group": "C2/m", "property": "effective masses", "method": {"name": "r²SCAN+U without spin–orbit coupling or phonons, as the bare bands' conductivity masses, averaged over each edge's carriers at 300 K", "program": "The DFT code and BoltzTraP2 26.3.1"}, "notes": ["A carrier's mass is the harmonic mean over directions.", "The distance to the next band is the least at one k-point, among the states within 0.1 eV of the edge.", "A density-of-states mass is that of one band with both spins which would hold as many carriers.", "Spin–orbit coupling on its heavy atoms can change the masses markedly.", "The moments are held in their order, which a real crystal may have lost at 300 K. Another order, even of nearly the same energy, can halve or double a heavy mass.", "Values are capped at 50 mₑ. A heavier mass is only rough, and the interpolation's noise can make it far too light.", "These masses can depend strongly on the U, and with the same U two codes differed by a quarter in one of our tests. Real carriers in such a crystal may hop as small polarons, which are left out.", "Coordinates of k are in the reciprocal axes of the conventional cell.", "The remaining notes are on the crystal's structure and ground state.", "The gap in r²SCAN+U may be too narrow, but a U on Mo or W can also open a gap in a crystal that is really a metal.", "The magnetic orders were compared without spin–orbit coupling, which is strong on W, and can change which is lowest.", "r²SCAN+U can choose the wrong magnetic order, or give one to a crystal that really has none."], "caution": "Some of these results are doubtful; see the notes after them.", "values": {"electron_mass_mₑ": 0.55, "electron_masses_by_direction_mₑ": {"normal to the bc plane": 0.36, "along b": 0.73, "along c": 0.81}, "electron_density_of_states_mass_mₑ": 0.38, "effective_density_of_conduction_states_at_300_K_per_cm3": 6e+18, "conduction_bottom_at": "zone-boundary point k = (1, 0, 0)", "distance_to_the_next_conduction_band_of_its_spin_eV": 1.54, "distance_to_the_conduction_bottom_of_the_other_spin_eV": 0.07, "hole_mass_mₑ": 20, "hole_masses_by_direction_mₑ": {"at 12° from the normal to the ab plane": 10, "along b": 28, "at 12° from a": "over 50"}, "hole_density_of_states_mass_mₑ": 11, "effective_density_of_valence_states_at_300_K_per_cm3": 9e+20, "valence_top_at": "zone-boundary point k = (0, 0, 0.5)", "distance_to_the_next_valence_band_of_its_spin_eV": 0.08, "distance_to_the_valence_top_of_the_other_spin_eV": 2.76}, "structure": {"cell": {"a": 10.871, "b": 6.162, "c": 6.82, "beta": 121.43}, "sites": [["Rb", "2a", 0, 0, 0], ["Tl", "4i", 0.2371, 0, 0.7165], ["W", "2d", 0, 0.5, 0.5], ["F", "4i", 0.2962, 0, 0.2058], ["F", "8j", 0.0766, 0.27, 0.3651]], "relaxed_in": "r²SCAN+U (U = 3 eV on W)", "starting_structure": "a calculated one from the Alexandria database"}, "ground_state": {"method": "r²SCAN+U", "program": "dft", "energy_above_hull_meV_per_atom": 40, "magnetic_order": "ferromagnetic", "kind_of_order_is_decided_in_this_method": false}, "notes_on_the_results": {"notes": ["Holes, whose edge lies at the zone-boundary point k = (0, 0, 0.5): 10.3 mₑ at 12° from the normal to the ab plane, 27.9 along b and 55 at 12° from a, with a harmonic mean of 19.9. Their density-of-states mass, that of one band with both spins which would hold as many carriers as all their valleys do, is 10.8 mₑ. At the edge's own wavevector, the next band of its spin lies 0.20 eV lower. Among the states within 0.1 eV of the edge, that vertical distance falls to about 0.08 eV. The other spin's edge lies about 2.76 eV lower.", "The remaining notes are on the crystal's structure and ground state.", "The lowest calculated mixture of competing phases rests on the fitted energy of W, with which that metal's compounds are usually off by 0.1 eV for each of its atoms, and seldom by over 0.3. Alloys and other metal-rich compounds of W are left out in r²SCAN+U, and one of them might lower the mixture.", "The magnetic order is undecided, since the lowest states are too close to rank with confidence.", "The gap depends on the order: in r²SCAN+U and on the same k-points, another state, with opposed spins and no net moment, has a gap that is 0.07 eV wider."], "on_the_method": {"known_error": "We have no test on magnets or on bands as narrow as its holes', whose masses depend strongly on the functional and the U, and whose real carriers often hop as small polarons."}}, "run_times": {"this_property": ["r²SCAN+U single point with band energies, 5 runs (10 atoms, 200 k-points, spin-polarised): from 17 s (bands at 178 k-points) to 60 s (bands at 223 k-points) on 16 vCPUs (Intel Xeon), summing to 2.9 min.", "BoltzTraP2, band interpolation and Boltzmann transport (10 atoms, 5 bands, 451 irreducible k-points): 6 s on 4 vCPUs (Intel Xeon).", "Together these used 46 vCPU-minutes."]}}